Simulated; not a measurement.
{"formula": "Ba3Sb2O8", "space_group": "R-3m", "property": "lattice thermal conductivity", "of": {"temperature_K": 300}, "method": {"name": "harmonic phonons by finite displacements in r²SCAN", "program": "Our DFT code for the forces and phonopy 4.13 for the interpolation, with our own scripts for the force constants and sums", "known_error": "In our tests of r²SCAN, 11 of 136 crystals with a measured structure had an imaginary mode, and in 7 crystals whose lowest mode was at 20i to 73i cm⁻¹, VASP's lay within 9 cm⁻¹ of it."}, "notes": ["Wavevectors q are in the reciprocal axes of the conventional cell.", "The values leave out spin–orbit coupling.", "The remaining notes are on the crystal's structure and ground state.", "The gap in r²SCAN is typically 20 to 30% too narrow, by our tests."], "caution": "Some of these results are doubtful; see the notes after them.", "structure": {"cell": {"a": 6.07, "c": 21.451}, "sites": [["Ba", "3a", 0, 0, 0], ["Ba", "6c", 0, 0, 0.2004], ["Sb", "6c", 0, 0, 0.4059], ["O", "6c", 0, 0, 0.3186], ["O", "18h", 0.1646, 0.8354, 0.1017]], "relaxed_in": "r²SCAN", "starting_structure": "a calculated one, made by putting other elements into a structure from the Materials Project or the Crystallography Open Database and relaxing it with the learned potential PET-OMat"}, "values": {"conductivity_W_per_m_K": null}, "ground_state": {"method": "r²SCAN", "program": "our DFT code", "energy_above_hull_meV_per_atom": 60, "magnetic_order": "none"}, "notes_on_the_results": {"notes": ["No conductivity was calculated, since the Boltzmann equation needs every phonon to be real.", "There are imaginary modes at 2 of the 4 wavevectors that were calculated. The lowest calculated mode is 54i cm⁻¹ at q = (0, 0, 3/2). It has 60% of its kinetic energy on O and 37% on Ba, and moves the atoms mostly perpendicular to c. O moves furthest. So the crystal would distort at 0 K, unless zero-point motion prevents it. Heat can make such a structure stable, which harmonic phonons can't show."]}, "run_times": {"this_property": ["Our DFT code, r²SCAN single point, 13 runs (13 atoms, 4×4×4 k-mesh): 8 to 20 s each on 4 vCPUs (AMD EPYC), summing to 3.6 min.", "Our DFT code, r²SCAN single point, 32 runs (26 atoms, 32 k-points): 9 to 14 s each on 16 vCPUs (AMD EPYC), summing to 6.5 min.", "Our DFT code, r²SCAN DFPT permittivity and Born charges with their ground state (13 atoms, 50 k-points, further k-points of its own for the field's response): 29 s on 4 vCPUs (Intel Xeon 6975P-C).", "phonopy, phonon spectrum and thermal properties from given force constants (13 atoms): 3 s on 4 vCPUs (AMD EPYC).", "phonopy, phonon density of states from given force constants (13 atoms): 2 s on 4 vCPUs (AMD EPYC).", "Together these used 2.0 vCPU-hours."]}}